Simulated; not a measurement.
{"fragment": "N2", "formula": "N2", "covered_by": "SiCl*, 11 in the cell, or 9.4 a nm²", "face": "CoSi(100)", "about": "Part of a network of reactions for the thermal atomic layer deposition of CoSi on itself. The slab was cut from the crystal at rev-vdW-DF2's lattice (a = 4.419 Å), and is 7.5 Å thick, with its lowest 50% of atoms held and Co and Si outermost. In rev-vdW-DF2 it had the lowest surface energy, by only 1 to 3%, of 29 endings of 6 low-index faces that aren't polar, each in its smallest cell, at chemical potentials midway between those of the film's equilibria with its two neighbouring solids. In rev-vdW-DF2's tests of this slab with Cl, CO and an adatom, a finer k-mesh than the energies' moved an energy of adsorption by up to 0.008 eV (0.5%), a wider cell (where the site was the same) by 0.005 eV (0.3%), and more held layers by 0.01 eV (0.7%), where the percentages are of those energies' mean size. The clean slab has no moment in rev-vdW-DF2, but r²SCAN+rVV10 has a magnetic state that is 20 meV an atom lower, which isn't used.", "method": "Plane-wave PAW DFT in our DFT code. rev-vdW-DF2 made the structures and vibrations, from starts that learned potentials proposed, and r²SCAN+rVV10, optB88-vdW and RPBE are single points on those structures. optB88-vdW is close kin to rev-vdW-DF2, so their agreement shows little. RPBE has no dispersion, so it binds large fragments too weakly, to the slab and to each other. A star marks what is adsorbed. Energies are electronic, with no zero-point energy unless they say so. PET-MAD ran with D3 dispersion. The slab is Co48Si48, with its lowest 48 atoms held, in a cell of 1.17 nm² by 27.5 Å, with a dipole correction. Its k-mesh is 2×2 shifted for structures and 3×3 for energies, which are extrapolated from a Gaussian smearing of 0.2 eV. Each energy had a search for lower electronic states. rev-vdW-DF2's also tested for a magnet, and the other methods have spin only where it found one. In a bond or a structure the slab's atoms are marked (s) and the layer's (l), and z is from the slab's highest atom under the layer alone. Atoms count as bonded within 1.22 times the sum of their covalent radii plus 0.1 Å, and hollows of different stacking aren't told apart. Wavenumbers are with the slab held still, so by the reduced mass the stretch of a bond to one of its atoms is too low, by up to about half where that atom is much the lighter. The layer is held still too, so the stretch of a heavy atom's bond to one of its light atoms can be several times too low. The layer's copies are spectators, and whatever the equation names is added to them. Every structure has that same count, which stay whole on the slab but are arranged anew, and its energy is taken against the layer alone, as its own search arranged it, which needn't be the lowest way. What is added can squeeze the spectators into the rest of a small cell, which can cost more than on a wide face at this coverage. Only a metal atom that is added, bare or in a complex, may bond to spectators, and not if one of its ligands is their like. Any other bond to one counts as another species, and so as another step. Whether such a layer would form, or last at a process's temperature, isn't tested here.", "the_layer_alone_in_rev-vdW-DF2": {"copies_by_their_bonds": {"Si to 2 Co and 3 Si": 5, "Si to 1 Co and 1 Si": 4, "Si to 3 Co and 2 Si": 1, "Si to 1 Co and 2 Si": 1}, "contacts_of_bonding_length_between_copies": {"Si–Si": 8}}, "known_errors": ["Against 9 binding energies of H, O and small molecules on Ru, Rh and Ir, derived from measurements, the mean absolute error was 0.33 eV (29% of the mean size) in rev-vdW-DF2, 0.49 (43%) in r²SCAN+rVV10, 0.33 (29%) in optB88-vdW and 0.29 (25%) in RPBE. In rev-vdW-DF2, all of them were too strong. RPBE's error is mostly that of NH₃ and two alkanes, which it binds too weakly or not at all. In rev-vdW-DF2, 7 differences between them of over 0.2 eV (0.61 on average) were 25% off, and 100% had the right sign. So rev-vdW-DF2 missed our pass mark (0.2 eV and 25%, with differences under 50% off and 85% right in sign). Trends between faces are barely tested. No measured case had a halogen, a precursor or a large ligand, or was on Mo or a compound.", "That check is of clean faces. Among spectators only two values were checked, water's binding among O on Ru and CO's barrier to burning among O on Rh (with 0.44 of a layer, against the measured 0.5), and the mean absolute error was 0.18 eV (20% of the mean size) in rev-vdW-DF2, 0.33 (37%) in r²SCAN+rVV10, 0.18 (21%) in optB88-vdW and 0.27 (30%) in RPBE. These are too few for a pass.", "A lower arrangement may exist. A fragment that is no step's reactant has seldom had such a start.", "Of 161 random states and tops on covered faces, a search twice as long from another seed found one lower by over 0.1 eV for 29 (18%), by 1.12 eV at most, and only a higher one for 25. It found one for 1 of the 2 that had none.", "In 14 random cases with no spin in the narrower cells, VASP's r²SCAN+rVV10 gave the saddles' heights over their two ends within 0.008 eV of this program's on average (1.0% of their mean size), and 0.04 eV at worst."], "search": "The learned potential PET-MAD relaxed 56 starts, and then 32 changes to the lowest. Some were set aside, as a spectator broke up (34 starts); a spectator rose out of contact with the slab (2 starts); it bonded to a spectator (1 start). Another learned potential relaxed the lowest again. DFT relaxed 4 of the proposed structures.", "reaction": "N2(g) → N2*", "its_energy_eV": {"covered": {"rev-vdW-DF2": -0.1, "r²SCAN+rVV10": -0.1, "optB88-vdW": -0.15, "RPBE": 0.03, "range": "0.18 eV, of values near zero (0.05 eV without RPBE)", "signs": "too near zero to tell"}, "clean": {"rev-vdW-DF2": -1.0, "r²SCAN+rVV10": -1.11, "optB88-vdW": -0.99, "RPBE": -0.6}}, "rise_from_the_clean_face_eV": {"rev-vdW-DF2": 0.9, "r²SCAN+rVV10": 1.01, "optB88-vdW": 0.84, "RPBE": 0.63, "range": "0.38 eV, 45% of their mean size (0.17 eV without RPBE)", "signs": "agree"}, "in_rev-vdW-DF2": {"bonded": "it lies clear of the slab", "bonded_on_the_clean_face": "N to 1 Co", "bonds_to_the_slab_Å": "none, and the nearest contact is 6.65 Å", "own_bonds_Å": {"N1–N2": 1.1}, "bader_charge_e": -0.01, "bader_charges_e": {"N1": -0.0, "N2": -0.0}, "work_function_eV": {"the_layer_alone": 5.47, "with_it": 5.47}, "wavenumbers_cm-1": "44i 12 22 51 57 2351", "to_the_nearest_spectators_Å": ["N2–Cl(l) 3.43", "N1–Cl(l) 3.68", "N2–Cl(l) 3.83"], "structure_Å": "N1 0.00 0.00 6.36; N2 0.77 -0.77 6.22; Cl(l) 0.37 -1.17 2.83; Cl(l) 0.31 2.51 3.70; Cl(l) 3.45 0.39 3.74"}, "notes": ["N2* is bound differently on the clean face (N to 1 Co), so the two faces' values are of unlike states."], "run_times": ["a search for a fragment's layers with the learned potential PET-MAD (132 atoms): 4,840 s on 16 vCPUs (AMD EPYC).", "anneals by molecular dynamics, and relaxations with a learned potential, and not DFT (118 atoms): 111 s on one shared H100.", "relaxations with a learned potential, and not DFT, 2 runs (118 to 120 atoms): 1 to 2 s each on one shared H100.", "rev-vdW-DF2 relaxation of a slab in our DFT code, 8 runs (118 to 120 atoms): 95 to 446 s each on 16 vCPUs (AMD EPYC, Intel Xeon).", "rev-vdW-DF2 single point on a slab in our DFT code, with a search for lower electronic states, 4 runs (118 to 120 atoms): 30 to 608 s each on 16 vCPUs (AMD EPYC).", "a search for a fragment's poses with the learned potential PET-MAD (98 atoms): 240 s on 16 vCPUs (AMD EPYC).", "a search for a fragment's poses among spectators with the learned potential PET-MAD (120 atoms): 647 s on 16 vCPUs (AMD EPYC).", "r²SCAN+rVV10 single point on a slab in our DFT code, with a search for lower electronic states, 2 runs (118 to 120 atoms): 222 to 532 s each on 16 vCPUs (AMD EPYC, Intel Xeon).", "optB88-vdW single point on a slab in our DFT code, with a search for lower electronic states, 2 runs (118 to 120 atoms): 75 to 87 s each on 16 vCPUs (AMD EPYC, Intel Xeon).", "RPBE single point on a slab in our DFT code, with a search for lower electronic states, 2 runs (118 to 120 atoms): 53 to 70 s each on 16 vCPUs (AMD EPYC).", "rev-vdW-DF2 force constants of an adsorbate by finite differences in our DFT code (120 atoms): 433 s on 16 vCPUs (Intel Xeon)."]}